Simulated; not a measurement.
{"formula": "C13H9ClCu2N4", "space_group": "P-1", "property": "relaxed structure and formation energy", "method": {"name": "r²SCAN+rVV10", "program": "dft", "known_error": "On molecular and organic crystals with hydrogen in our tests, none with a Hubbard U, it put 14 formation energies 0.1 eV per atom below their measured enthalpies, and made volumes 5% too small, on average. Its competing phases and elements may have used any of our builds. Put on one zero, their energies agreed within 0.13 meV per atom in nine of ten, but about one magnetic run in fifty ended in another state."}, "notes": ["The hull is built from a list of measured and predicted phases of these elements, in the same method. Most of those were relaxed by a learned potential and then loosely by DFT, which in a few left the potential's cell as it was.", "In our tests the cohesive energies of 22 transition metals missed by 0.4 eV per atom on average, and a compound carries its elements' errors in proportion.", "The formation energy leaves out zero-point energy, which matters with so much hydrogen.", "An organic compound can lie far above the hull and still keep, since its bonds change only over high barriers.", "The groups are judged by their atoms' distances, and leave out bonds to metals.", "A label such as Cu1 counts that element's sites, in the structure's order.", "The formation energy is relative to fcc Cu, graphite, N₂ molecules, H₂ molecules and Cl₂ molecules.", "Our list of phases has no other structure of this formula, so none was compared.", "r²SCAN binds monovalent Cu in halides too weakly against divalent Cu and the metal, by 0.3 to 0.5 eV for each Cu atom in our tests against measurement. So it makes the real CuCl, CuBr and CuI unstable, and halides with less Cu too stable.", "r²SCAN+rVV10 puts Cu's and Ag's filled d levels too high, so such a compound's gap is typically 0.6 to 1.1 eV too narrow, and can close."], "structure": {"cell": {"a": 8.542, "b": 9.174, "c": 9.701, "alpha": 62.84, "beta": 73.49, "gamma": 65.86}, "sites": [["Cu", "2i", 0.2274, 0.1952, 0.0833], ["Cu", "2i", 0.2369, 0.0205, 0.4602], ["C", "2i", 0.1275, 0.2479, 0.6659], ["C", "2i", 0.131, 0.201, 0.8222], ["C", "2i", 0.1785, 0.6027, 0.8651], ["C", "2i", 0.1868, 0.7191, 0.7119], ["C", "2i", 0.2552, 0.483, 0.1352], ["C", "2i", 0.2563, 0.3569, 0.3904], ["C", "2i", 0.2562, 0.3088, 0.5556], ["C", "2i", 0.258, 0.6024, 0.9731], ["C", "2i", 0.2785, 0.5026, 0.262], ["C", "2i", 0.341, 0.7261, 0.9173], ["C", "2i", 0.3445, 0.8374, 0.7626], ["C", "2i", 0.3796, 0.2679, 0.769], ["C", "2i", 0.3854, 0.3171, 0.6107], ["N", "2i", 0.2259, 0.3306, 0.186], ["N", "2i", 0.2259, 0.254, 0.3428], ["N", "2i", 0.2539, 0.212, 0.8752], ["N", "2i", 0.2681, 0.8364, 0.6591], ["H", "2i", 0.0248, 0.2365, 0.631], ["H", "2i", 0.0325, 0.1533, 0.9097], ["H", "2i", 0.1101, 0.5124, 0.8998], ["H", "2i", 0.1241, 0.7224, 0.6271], ["H", "2i", 0.2935, 0.6135, 0.2628], ["H", "2i", 0.4063, 0.7338, 0.9934], ["H", "2i", 0.4115, 0.9312, 0.7174], ["H", "2i", 0.4793, 0.2717, 0.8141], ["H", "2i", 0.4925, 0.3564, 0.5318], ["Cl", "2i", 0.1862, 0.9405, 0.2783]], "relaxed_in": "r²SCAN+rVV10", "before_relaxation": {"source": "a measured one from the Crystallography Open Database", "space_group": "P-1", "cell": {"a": 8.853, "b": 9.307, "c": 9.786, "alpha": 62.42, "beta": 76.96, "gamma": 66.02}, "sites": [["Cu", "2i", 0.2342, 0.1831, 0.0806], ["Cu", "2i", 0.2392, 0.0081, 0.4528], ["C", "2i", 0.1339, 0.2429, 0.656], ["C", "2i", 0.1392, 0.1972, 0.8112], ["C", "2i", 0.1744, 0.5989, 0.8614], ["C", "2i", 0.1821, 0.7145, 0.7082], ["C", "2i", 0.253, 0.472, 0.1351], ["C", "2i", 0.2543, 0.3481, 0.3868], ["C", "2i", 0.2549, 0.2991, 0.5538], ["C", "2i", 0.2554, 0.593, 0.9711], ["C", "2i", 0.2699, 0.4936, 0.2615], ["C", "2i", 0.3378, 0.7093, 0.9199], ["C", "2i", 0.3401, 0.8194, 0.766], ["C", "2i", 0.3745, 0.2575, 0.7704], ["C", "2i", 0.3781, 0.3049, 0.6138], ["N", "2i", 0.2333, 0.3203, 0.1818], ["N", "2i", 0.2346, 0.2422, 0.3392], ["N", "2i", 0.256, 0.206, 0.8694], ["N", "2i", 0.2646, 0.824, 0.66], ["H", "2i", 0.0493, 0.2359, 0.6204], ["H", "2i", 0.0573, 0.1584, 0.8783], ["H", "2i", 0.1152, 0.5257, 0.8905], ["H", "2i", 0.1279, 0.716, 0.6362], ["H", "2i", 0.2877, 0.5854, 0.2615], ["H", "2i", 0.3913, 0.7127, 0.9894], ["H", "2i", 0.3976, 0.8948, 0.7343], ["H", "2i", 0.4588, 0.2616, 0.809], ["H", "2i", 0.4628, 0.3404, 0.5493], ["Cl", "2i", 0.1884, 0.9312, 0.2695]]}}, "values": {"formation_energy_eV_per_atom": 0.008, "energy_above_hull_meV_per_atom": 244, "cohesive_energy_eV_per_atom": 5.16, "band_gap_eV": 1.57, "gap_is_direct": false, "least_direct_gap_eV": 1.6, "density_g_per_cm3": 2.08, "volume_Å3_per_atom": 10.57, "magnetic_order": "none", "covalent_groups_of_non_metals_per_formula_unit": {"C13H9N4": 1}, "dimensions_of_bonding": 2, "is_polar": false, "nearest_neighbours_Å": {"C–H": 1.08, "C–N": 1.35, "N–N": 1.35, "C–C": 1.38, "Cu–N": 1.89, "Cu–Cl": 2.33}, "neighbours": {"Cu1 and Cu2": "2 N at 1.89 to 1.91 Å (138 to 145° apart) and 1 Cl at 2.33 to 2.39 Å [distorted CuN₂Cl trigonal plane]", "C1, C3, C9, C10 and C13": "1 H at 1.08 Å and 2 C at 1.38 to 1.40 Å (C–C–C 105 to 120°)", "C2, C4, C11 and C12": "1 H at 1.08 to 1.09 Å, 1 N at 1.35 Å and 1 C at 1.38 Å (N–C–C 123°)", "C5 and C6": "1 N at 1.36 Å and 2 C at 1.39 to 1.46 Å", "C7 and C8": "3 C at 1.40 to 1.46 Å", "N1 and N2": "1 N at 1.35 Å, 1 C at 1.36 Å (N–N–C 108 to 109°) and 1 Cu at 1.89 to 1.91 Å", "N3 and N4": "2 C at 1.35 Å (117° apart) and 1 Cu at 1.90 to 1.91 Å", "H1, H2, H3, H4, H5, H6, H7, H8 and H9": "1 C at 1.08 to 1.09 Å", "Cl": "2 Cu at 2.33 and 2.39 Å (88° apart)"}, "shortest_distances_of_other_pairs_Å": {"Cu–Cu": 3.26}, "lowest_mixture_of_other_formulas": [{"formula": "C", "share_of_atoms": 0.414}, {"formula": "NH4Cl", "space_group": "P-43m", "share_of_atoms": 0.207, "formation_energy_eV_per_atom": -0.706, "structure_is_from": "the Materials Project"}, {"formula": "C3H6N6", "space_group": "P2_1/c", "share_of_atoms": 0.172, "formation_energy_eV_per_atom": -0.23}, {"formula": "NH3", "space_group": "P2_13", "share_of_atoms": 0.138, "formation_energy_eV_per_atom": -0.365, "structure_is_from": "the Materials Project"}, {"formula": "Cu", "share_of_atoms": 0.069}], "energy_above_that_mixture_meV_per_atom": 244}, "measured": ["Measured at an unlisted temperature: a = 8.853 Å, b = 9.307 Å, c = 9.786 Å, α = 62.42°, β = 76.96° and γ = 66.02° (Inorganic Chemistry, 2011; COD 4326216). The relaxed volume is 6.1% smaller. In the measured cell, the relaxed fractional coordinates put every atom but H within 0.18 Å of its measured place, and every H within 0.37 Å. A measured place of H is often rough, above all where it was found with X-rays, which hardly see H and put it too near the atom that it is bonded to."], "notes_on_the_results": {"notes": ["DFT reaches this structure both by itself and after a learned potential has taken the relaxation's first steps. No distortion of lower symmetry was looked for, except any that an order of spins or orbitals brings, so the crystal may be unstable against one.", "Its volume ends 6% smaller than in the measured structure from which it began. The calculation leaves out thermal and zero-point expansion.", "Through its 2 N and 1 Cl, each Cu shares a corner with 1 Cu (Cu–Cl–Cu 88°). That count leaves out C.", "The strongest bonds, judged by their lengths, form layers, and the shortest contact between those is H–H at 2.29 Å. Between atoms other than H it is Cu–C at 3.21 Å.", "No moments survive from a start with parallel spins.", "The band gap is indirect, from the zone-boundary point k = (0.5, 0, 0) to Γ. The least direct gap lies at Γ. Here k is in the reciprocal axes of the conventional cell."]}, "run_times": {"relaxation_and_ground_state": ["The learned potential PET-MAD, first guess at the structure, which DFT may not use (58 atoms): 90 s on 4 vCPUs (AMD EPYC).", "r²SCAN+rVV10 single point, 2 runs (58 atoms, spin-polarised): 21 s (18 k-points) and 25 s (3×3×3 k-mesh) on 16 vCPUs (AMD EPYC).", "r²SCAN+rVV10 relaxation, 5 runs (58 atoms): from 10 s (12 k-points, 2 steps) to 1.7 min (3×3×3 k-mesh, 24 steps) on 16 vCPUs (AMD EPYC), summing to 3.1 min.", "r²SCAN+rVV10 single point with band energies, 2 runs (58 atoms, 3×3×3 k-mesh): 17 s (bands at 29 k-points) and 35 s (bands at 96 k-points) on 16 vCPUs (AMD EPYC).", "Together these used 82 vCPU-minutes."]}}